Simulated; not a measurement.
{"formula": "Li4TeO5", "space_group": "P-1", "property": "electronic permittivity and Born charges", "method": {"name": "HSE06 perturbation theory, with the ions held, on the structure from r²SCAN", "program": "dft", "known_error": "In our tests of HSE06 on 19 crystals without moments, the electronic permittivity was typically 2% from the measured one, and at worst 35% too low."}, "notes": ["The indices and the reflectance, at normal incidence, hold well below the gap and above the vibrations, and the polarisability is by Clausius and Mossotti's relation. A single permittivity is a mean over directions, and the single index and the reflectance follow from the mean electronic permittivity. The principal indices are listed lowest first, and the birefringence is their spread.", "Tensors have x along a and y in the plane of a and b, and a Born tensor is that of the atom at its site's listed position, with a row for each direction of the field. An element's sites are numbered in the structure's order.", "The structure's stability wasn't tested in HSE06.", "The values leave out spin–orbit coupling.", "The remaining notes are on the crystal's structure and ground state.", "The gap in r²SCAN is typically 20 to 30% too narrow, by our tests."], "values": {"electronic_permittivity": 3.13, "refractive_index": 1.77, "principal_refractive_indices": [1.731, 1.768, 1.808], "birefringence": 0.077, "reflectance_below_the_gap": 0.077, "electronic_polarisability_Å3_per_formula_unit": 9.03, "electronic_permittivity_tensor": [[3.1, 0.05, -0.02], [0.05, 3.05, 0.08], [-0.02, 0.08, 3.24]], "born_charges_e": [{"site": "Li1", "mean": 1.02, "tensor": [[1.39, -0.14, 0.06], [-0.07, 0.73, 0.08], [0.03, 0.09, 0.93]]}, {"site": "Li2", "mean": 1.17, "tensor": [[0.91, -0.06, -0.23], [-0.06, 1.32, -0.06], [-0.24, -0.1, 1.29]]}, {"site": "Li3", "mean": 1.23, "tensor": [[1.17, 0.03, 0.11], [0.06, 1.35, -0.08], [0.16, -0.14, 1.18]]}, {"site": "Li4", "mean": 1.06, "tensor": [[1.2, 0, -0.02], [-0.01, 0.76, 0.16], [0, 0.13, 1.21]]}, {"site": "Li5", "mean": 1.14, "tensor": [[1.09, 0.12, 0], [0.04, 1.38, -0.15], [-0.04, -0.07, 0.94]]}, {"site": "Te", "mean": 4.52, "tensor": [[4.32, 0.13, -0.03], [0.19, 4.08, 0.37], [-0.04, 0.4, 5.15]]}, {"site": "O1", "mean": -1.77, "tensor": [[-2.04, -0.41, 0.1], [-0.36, -1.71, 0.07], [0.08, -0.01, -1.55]]}, {"site": "O2", "mean": -1.84, "tensor": [[-1.69, 0.13, -0.29], [0.09, -1.6, 0.2], [-0.34, 0.23, -2.21]]}, {"site": "O3", "mean": -1.76, "tensor": [[-1.97, -0.32, 0.11], [-0.32, -1.72, 0.02], [0.16, 0.07, -1.6]]}, {"site": "O4", "mean": -1.92, "tensor": [[-1.57, 0.18, -0.06], [0.16, -1.69, -0.28], [-0.03, -0.34, -2.49]]}, {"site": "O5", "mean": -1.75, "tensor": [[-1.66, 0.25, 0.18], [0.24, -1.87, -0.32], [0.16, -0.26, -1.73]]}]}, "structure": {"cell": {"a": 5.1, "b": 5.162, "c": 7.749, "alpha": 107.7, "beta": 101.99, "gamma": 101.72}, "sites": [["Li", "1a", 0, 0, 0], ["Li", "1f", 0.5, 0, 0.5], ["Li", "2i", 0.0739, 0.196, 0.6813], ["Li", "2i", 0.2043, 0.3861, 0.3961], ["Li", "2i", 0.271, 0.6058, 0.1127], ["Te", "2i", 0.3911, 0.7893, 0.788], ["O", "2i", 0.0755, 0.6101, 0.847], ["O", "2i", 0.1636, 0.817, 0.5725], ["O", "2i", 0.2812, 0.0097, 0.2494], ["O", "2i", 0.3677, 0.1688, 0.9561], ["O", "2i", 0.449, 0.4384, 0.6694]], "relaxed_in": "r²SCAN", "starting_structure": "a measured one from the Crystallography Open Database"}, "ground_state": {"method": "r²SCAN", "program": "dft", "energy_above_hull_meV_per_atom": 0, "magnetic_order": "none"}, "run_times": {"this_property": ["HSE06 single point (20 atoms, 18 k-points): 10 s on 16 vCPUs (Intel Xeon).", "HSE06 DFPT permittivity and Born charges with their ground state (20 atoms, 18 k-points, further k-points of its own for the field's response): 1.7 min on 16 vCPUs (Intel Xeon).", "Together these used 30 vCPU-minutes."]}}